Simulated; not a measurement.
{"formula": "AuGeSb", "space_group": "C2", "property": "Mössbauer parameters", "of": {"nucleus": "197Au"}, "method": {"name": "r²SCAN+rVV10", "program": "dft", "known_error": "Those of linear gold(I) were 11 to 38% too small, and those of square-planar gold(III) up to 1.9 mm/s off, most of all where the measured one is near zero."}, "notes": ["Spin–orbit coupling is left out, which can move the gradients at and beside Au and Sb. In our tests it moved some heavy elements' by next to nothing, and Bi's in Bi₂Se₃ by over half.", "The line was fitted to shifts from −1.47 to +2.45 mm/s, so one outside that range may be further off."], "caution": "The crystal's structure or ground state is in some doubt; see the notes after the results.", "structure": {"cell": {"a": 7.519, "b": 6.579, "c": 6.629, "beta": 117.12}, "sites": [["Au", "4c", 0.2473, 0, 0.2657], ["Ge", "4c", 0.1841, 0.8504, 0.5726], ["Sb", "4c", 0.2107, 0.6232, 0.0974]], "relaxed_in": "r²SCAN+rVV10", "starting_structure": "a guess, made by putting other elements into another crystal's structure, and relaxing or resizing it with learned potentials"}, "values": {"sites": {"Au": {"isomer_shift_mm_per_s": null, "quadrupole_splitting_mm_per_s": 4.18, "Vzz_1e21_V_per_m2": 39.4, "asymmetry": 0.08, "Vzz_axis": "at 84° to its shortest bond (to Ge)"}}}, "ground_state": {"method": "r²SCAN+rVV10", "program": "dft", "energy_above_hull_meV_per_atom": 7, "magnetic_order": "none"}, "notes_on_the_results": {"notes": ["The parameters are for atoms at rest. Velocities are for the γ ray of 77.3 keV. The splitting has the sign of eQVzz, for the ground level's tabulated quadrupole moment Q of +547 mb (Stone, IAEA, INDC(NDS)-0833, 2021).", "At Au the isomer shift comes out as +3.71 mm/s.", "By Löwdin's projections in the DFT code, Au's d orbitals hold 9.57 electrons, and dxy + dx²−y² − (dxz + dyz)/2 − dz² is −0.25, with z along the axis of Vzz. These counts move charge from anions to cations, so they compare only between sites with like neighbours, and to about 0.03 electron. A positive imbalance makes Vzz more positive, but uneven p orbitals, which aren't counted, often outweigh it.", "The isomer shift is against a source in Pt, from the density at the nucleus by a straight line that is fitted to the measured shifts of 12 sites. It misses those by nearly a fifth of their range, so the shift isn't given as a value.", "The remaining notes are on the crystal's structure and ground state.", "The ground state's bands, in r²SCAN+rVV10, touch or overlap only slightly, and that functional can close a real gap."]}, "run_times": {"this_property": ["r²SCAN+rVV10 single point with electric field gradients (6 atoms, 2,793 k-points): 34 s on 16 vCPUs (Intel Xeon).", "r²SCAN+rVV10 single point with electric field gradients on a coarser k-mesh as a check (6 atoms, 1,400 k-points): 2.4 min on 4 vCPUs (Intel Xeon).", "r²SCAN+rVV10 single point (6 atoms, 600 k-points): 18 s on 16 vCPUs (AMD EPYC).", "Together these used 23 vCPU-minutes."]}}